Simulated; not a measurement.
{"formula": "Ca3Pt9SiB2", "space_group": "P-3m1", "property": "orbital make-up of the electronic states", "method": {"name": "r²SCAN, with Löwdin's projections of the states", "program": "our DFT code", "known_error": "In our tests on 61 crystals, our DFT code and VASP agreed within 0.05 eV on a centre and 1 point on a share nine times in ten, but another choice of orbitals often changes a share by 10 to 60% of itself, and typically moves a centre by 0.1 eV, or by 0.3 for an early metal's d and 0.7 for a metal's p."}, "notes": ["Our DFT code projects the states on free atoms' orbitals, made orthogonal by Löwdin's method, and our own script averages over energy, so counts and shares are approximate.", "A shell's centre is the mean energy of the middle 80% of its filled states, over all its element's atoms, and its marks are the means around their 10% and 90% points. Its count includes its share of the bonds, so a formally empty shell has one too.", "Energies are from the Fermi level, and states are counted down to −12 eV, or −17 for Si 3p and B 2p. A shell may have gaps between its marks, so its centre is a mean and needn't be a level. Weight in a distant band can pull a mark far out, and the centre too.", "Densities of states are of both spins, and are converged to about 5%, except beside narrow peaks and in dips. Those at the Fermi level are averaged over about 0.1 eV, so beside a steep edge they take in its tail.", "The rest of the states lies in shells that aren't named, such as most elements' outer s, or in no orbital, as between the atoms. Most metals' empty p shells aren't projected on, so their neighbours' counts and shares take in part of that weight.", "The empty d shell of Ca is projected on for the shares, and not for the counts.", "The d shell of Ca is wide enough to take in part of the neighbours' states, so its weight at the Fermi level can be too high.", "These states are calculated without spin–orbit coupling, which would split Pt 5d."], "structure": {"cell": {"a": 5.721, "c": 8.889}, "sites": [["Ca", "1a", 0, 0, 0], ["Ca", "2d", "1/3", "2/3", 0.3961], ["Pt", "3e", 0.5, 0, 0], ["Pt", "6i", 0.1613, 0.8387, 0.709], ["Si", "1b", 0, 0, 0.5], ["B", "2d", "1/3", "2/3", 0.8464]], "relaxed_in": "r²SCAN", "starting_structure": "a calculated one from the Alexandria database"}, "values": {"filled_shells": {"Pt 5d": {"electrons_per_atom": 9.1, "centre_eV": -3.31, "lower_mark_eV": -5.7, "upper_mark_eV": -1.5}, "Si 3p": {"electrons_per_atom": 3.0, "centre_eV": -4.34, "lower_mark_eV": -7.2, "upper_mark_eV": -1.2}, "B 2p": {"electrons_per_atom": 2.7, "centre_eV": -5.11, "lower_mark_eV": -7.4, "upper_mark_eV": -1.0}}, "states_at_the_fermi_level_per_eV_per_atom": 0.27, "mean_states_per_eV_per_atom_in_ranges_from_the_fermi_level": {"−1.5 to 0 eV": 0.5, "−0.3 to 0 eV": 0.34, "0 to 0.3 eV": 0.24, "0 to 1.5 eV": 0.29}, "shares_at_the_fermi_level_percent": {"Pt 5d": 39, "B 2p": 15, "Ca 3d": 11, "Si 3p": 5, "the rest": 30}, "states_at_the_fermi_level_per_eV_per_atom_of_its_element": {"Ca 3d": 0.15, "Pt 5d": 0.18, "Si 3p": 0.2, "B 2p": 0.3}}, "ground_state": {"method": "r²SCAN", "program": "our DFT code", "energy_above_hull_meV_per_atom": 96, "magnetic_order": "none"}, "notes_on_the_results": {"notes": ["Within 1.5 eV of the Fermi level the density of states, per eV and atom and averaged over about 0.1 eV, is highest (0.99) at the lower end of that range. Within 1.5 eV of the Fermi level it is lowest (0.12) at +0.55 eV."]}, "run_times": {"this_property": ["Our DFT code, r²SCAN single point with density of states, 2 runs (15 atoms, 196 k-points, 1,352-point k-mesh for the density of states): 40 s each on 16 vCPUs (Intel Xeon).", "Of these, the runs added for the analysis of the shells (methods run: r²SCAN) used 11 vCPU-minutes.", "Of these, the runs added for the analysis of the Fermi level (methods run: r²SCAN) used 11 vCPU-minutes.", "A calculation may also rest on runs that weren't added for it."]}}